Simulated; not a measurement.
{"formula": "Ti2FeRu", "space_group": "Fm-3m", "property": "Bader charges", "method": {"name": "r²SCAN, with Bader's analysis of the density", "program": "our DFT code", "known_error": "In our tests on over 100 crystals, our DFT code's and VASP's mean charges of an element differed by 0.01 e in the median, and by about 0.3 e at most, in perchlorates, where our DFT code's match a calculation with all the electrons."}, "notes": ["A Bader charge is not an oxidation state: in a salt it's usually smaller, and in an alloy it also counts how the atoms share the space.", "Our own script averages the atoms' charges, and gives any maximum of the density on a bond between two like atoms of a non-metal or metalloid to those atoms.", "Electrons between the atoms, as in an electride, count as an atom's unless the density has a maximum there.", "The remaining notes are on the crystal's structure and ground state.", "r²SCAN puts the magnetic metals Cr, Fe and Co too low in energy beside many of their compounds, so one that has been made can seem unstable, most of all where that element is among its competing phases."], "values": {"mean_charges_e": {"Ti": 1.38, "Fe": -0.98, "Ru": -1.79}, "mean_basin_volumes_Å3": {"Ti": 9.3, "Fe": 15.4, "Ru": 20.5}}, "structure": {"cell": {"a": 6.016}, "sites": [["Ti", "8c", 0.25, 0.25, 0.25], ["Fe", "4a", 0, 0, 0], ["Ru", "4b", 0.5, 0.5, 0.5]], "relaxed_in": "r²SCAN", "starting_structure": "a calculated one from the Alexandria database"}, "ground_state": {"method": "r²SCAN", "program": "our DFT code", "energy_above_hull_meV_per_atom": 21, "magnetic_order": "none"}, "run_times": {"this_property": ["Our DFT code, r²SCAN single point with Bader charges (4 atoms, 16×16×16 k-mesh): 12 s on 4 vCPUs (AMD EPYC)."]}}